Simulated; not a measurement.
{"material": "amorphous Sn₄₉In₃₅Ge₁₆ oxide", "nominal_atomic_percent": {"Ge": 5.66, "In": 12.39, "O": 64.6, "Sn": 17.35}, "how_its_cells_were_made": "The learned potential PET-MAD-S 1.6 cooled 6 melts of about 98 atoms (starting temperature 3500 to 4000 K) at 77 to 89 K/ps, with its pressure corrected to DFT's, to 45% of their starting temperature, and then to 300 K in a few ps. VASP, in r²SCAN+rVV10 without spin, then relaxed each glass's atoms and volume at 0 K. Springs kept the hot anions from pairing. So fast a quench leaves more disorder than a real glass has, and the composition may really crystallise or unmix.", "cells": 6, "density": {"method": "The volume that VASP's r²SCAN+rVV10 gave after the learned potential's quench.", "known_error": "It was 4% from the measured density (root mean square) in 45 oxide glasses and dense films.", "g_per_cm3": 6.46}, "thermal_conductivity": {"method": "Calculated by the harmonic theory of Allen and Feldman, in r²SCAN+rVV10 without spin, by our plane-wave PAW DFT code. That relaxed each cell's atoms again at its volume, to 0.003 eV/Å, and found its force constants by perturbation theory, at 500 eV and Γ. They were interpolated to 4×4×4 wavevectors, with the long-ranged forces of the Born charges. A mode's diffusivity sums its couplings to the others by the heat flux, and we gave that sum's delta function a Gaussian's standard deviation of 1.1 meV, which is four spacings of the lower half of the modes. The modes have Bose–Einstein statistics, and the structure is frozen at every temperature. Anharmonicity, the long free paths of sound waves, any electrons' heat and a film's interfaces are left out.", "known_error": "It usually reads low, and it failed its check on films. For about 55 bulk oxide glasses at room temperature, it gave a median 0.8 of the measured value, and 0.65 to 1.1 for eight in ten. About a quarter of those were measured as diffusivities, which we multiplied by our own heat capacities. For 19 oxide and nitride films the median was 0.8 too, but that range was 0.5 to 1.6, and it predicted the changes between one laboratory's films no better than assuming none. In–Zn and In–Ga–Zn oxides read 0.45 to 0.75, and no oxide of Hf or Zr could be checked. Other temperatures are nearly unchecked, and the cold values can be much lower still, as Si₃N₄'s was at 100 K.", "numerical_tests": "In tests on three to fourteen oxide cells each, other k-points, a higher cutoff or HSE06 moved the value at 300 K by under 2%. Twice the atoms moved Al₂O₃'s by 2%, and SiO₂'s by −1 ± 8%. VASP's force constants, with our own sum, agreed within 3% in two cells.", "at_300_k_w_per_m_k": 0.792, "its_standard_error_over_the_cells": 0.01, "by_cell_at_300_k_w_per_m_k": {"1": 0.809, "2": 0.771, "3": 0.757, "4": 0.844, "5": 0.811, "6": 0.76}, "thermal_diffusivity_at_300_k_mm2_per_s": 0.321, "by_temperature_w_per_m_k": {"100 K": 0.436, "150 K": 0.577, "200 K": 0.675, "250 K": 0.744, "300 K": 0.792, "400 K": 0.851, "500 K": 0.884, "600 K": 0.903}}, "minimum_thermal_conductivity": {"method": "Cahill and Pohl's formula, for comparison, with the speeds of sound from Voigt's averages of VASP's r²SCAN+rVV10 elastic constants. For those a learned potential proposed how the ions follow a strain.", "known_error": "For about 75 oxides and nitrides, the value at 300 K was a median 1.0 times the measured one, and 0.7 to 1.6 for eight in ten. Such cells' Young's moduli average about a fifth under the measured ones, so the speeds are probably a tenth low.", "longitudinal_and_transverse_speeds_km_per_s": [5.27, 2.7], "at_300_k_w_per_m_k": 0.97, "at_high_temperature_w_per_m_k": 1.1}, "thermodynamics": {"method": "Our harmonic sums over the same r²SCAN+rVV10 modes of our DFT code, at constant volume.", "known_error": "They weren't checked against measurements. They leave out anharmonicity, expansion, the glass transition and the configurational entropy.", "heat_capacity_j_per_g_k": {"100 K": 0.162, "150 K": 0.241, "200 K": 0.302, "250 K": 0.348, "300 K": 0.383, "400 K": 0.426, "500 K": 0.451, "600 K": 0.467}, "vibrational_entropy_at_300_k_j_per_k_and_mole_of_atoms": 20.1, "zero_point_energy_mev_per_atom": 68.1}, "vibrations": {"method": "Our sums over the same harmonic r²SCAN+rVV10 modes and Allen–Feldman diffusivities of our DFT code, with the cells pooled. A participation ratio is 1 where all atoms share a mode's energy equally.", "known_error": "They weren't checked against measurements. In four cells of various glasses, VASP's wavenumbers agreed within about 5 cm⁻¹ (root mean square). So small a cell describes the lowest band poorly, and overstates a localised mode's participation ratio.", "columns": ["per cent of the modes", "their mean diffusivity in mm²/s", "per cent of the conductivity at 300 K", "their mean participation ratio at Γ", "per cent of the infrared intensity at Γ, by the Born charges of every cell"], "by_wavenumber_per_cm": {"0 to 50": [1.4, 1.044, 6.1, 0.2, 0.1], "50 to 100": [7.7, 0.508, 16.0, 0.26, 1.1], "100 to 150": [10.2, 0.439, 18.0, 0.31, 2.1], "150 to 200": [9.6, 0.389, 14.5, 0.39, 4.2], "200 to 250": [9.4, 0.302, 10.7, 0.4, 6.7], "250 to 300": [8.3, 0.246, 7.3, 0.39, 7.2], "300 to 350": [6.3, 0.205, 4.4, 0.34, 7.7], "350 to 400": [5.7, 0.193, 3.5, 0.25, 10.5], "400 to 450": [5.6, 0.221, 3.7, 0.26, 11.0], "450 to 500": [6.3, 0.255, 4.4, 0.27, 11.5], "500 to 550": [5.9, 0.254, 3.7, 0.27, 9.5], "550 to 600": [5.4, 0.242, 3.0, 0.24, 7.4], "600 to 650": [4.9, 0.205, 2.1, 0.2, 7.0], "650 to 700": [4.2, 0.186, 1.4, 0.17, 5.3], "700 to 750": [4.1, 0.137, 0.9, 0.13, 3.5], "750 to 800": [2.6, 0.071, 0.3, 0.08, 2.1], "800 to 850": [1.6, 0.039, 0.1, 0.04, 1.9], "850 to 900": [0.8, 0.019, 0.0, 0.02, 0.9]}}, "dielectric_response": {"method": "Perturbation theory in r²SCAN+rVV10 by our DFT code, on a shifted 2×2×2 mesh, with the ions' part from the harmonic modes at Γ. One soft mode can dominate that part in a cell, so these are medians over every cell.", "known_error": "These weren't themselves checked against measurements. In 356 oxide cells both constants were a median 2% above those of a method in VASP, whose static constant erred by about 25% against measured oxides. That one was 1.6 to 1.8 times too high for five of nine films with much La or Zr, and only 0.4 to 0.6 of the four highest measured constants, those of Nb₂O₅, SrTa₂O₆, LaLuO₃ and a bismuth borate.", "electronic_dielectric_constant": 4.22, "static_dielectric_constant": 14.3, "mean_born_charges_e": {"Ge": 3.66, "In": 3.38, "O": -2.07, "Sn": 4.11}}, "run_times": ["r²SCAN+rVV10 relaxation, perturbation theory with a field and Allen–Feldman sums in our DFT code, 6 runs (96 to 99 atoms): 589 to 725 s each on 16 vCPUs (AMD EPYC)."]}